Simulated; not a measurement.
{"material": "amorphous Fe₈₂P₁₈", "nominal_atomic_percent": {"Fe": 82.0, "P": 18.0}, "how_its_cells_were_made": "The learned potential PET-OMat-S 1.0 cooled 4 melts of about 100 atoms (starting temperature 1500 to 1700 K) at 17 to 19 K/ps, with its pressure corrected to DFT's, to 45% of their starting temperature, and then to 300 K in a few ps. VASP, in r²SCAN at one k-point, with collinear spin from a ferromagnetic start, then relaxed each glass's atoms and volume at 0 K. So fast a quench leaves more disorder than a real glass has, and the composition may really crystallise or unmix.", "cell": "Number 2 of 4. One cell's values scatter about the glass's.", "atoms_in_the_cell": {"Fe": 82, "P": 18}, "structure": {"method": "A learned potential's quench, relaxed in r²SCAN by VASP.", "cubic_cell_side_angstrom": 10.602, "positions_angstrom": {"Fe": [[7.72, 9.9, 8.12], [0.03, 10.08, 0.98], [6.87, 0.22, 5.86], [9.55, 0.55, 9.43], [5.86, 9.94, 9.69], [6.01, 8.41, 7.0], [2.42, 4.41, 8.8], [9.74, 5.76, 2.2], [0.74, 5.32, 4.54], [1.2, 9.15, 9.48], [8.66, 1.18, 1.74], [1.45, 9.24, 2.97], [7.17, 1.69, 8.22], [1.42, 6.63, 2.4], [4.11, 2.96, 4.15], [2.62, 3.7, 2.07], [1.82, 5.91, 6.84], [8.91, 1.07, 4.45], [9.79, 3.26, 5.08], [4.34, 1.99, 1.88], [3.21, 0.16, 9.42], [7.11, 6.77, 5.32], [6.66, 3.07, 1.03], [5.77, 8.77, 4.59], [2.57, 0.89, 3.67], [9.02, 3.45, 7.73], [6.11, 5.84, 0.69], [1.19, 0.64, 7.62], [6.21, 0.6, 1.53], [0.28, 1.4, 3.05], [2.62, 2.53, 10.51], [7.19, 10.22, 3.36], [5.2, 0.4, 7.57], [5.84, 8.45, 1.41], [3.19, 5.43, 3.93], [10.16, 9.44, 7.62], [8.82, 3.35, 2.71], [4.17, 9.81, 2.73], [1.01, 4.73, 0.25], [5.22, 1.95, 9.82], [9.5, 1.07, 6.96], [3.97, 8.67, 8.68], [6.71, 2.31, 3.57], [0.45, 2.68, 8.98], [3.47, 4.23, 6.25], [9.54, 9.83, 3.22], [0.28, 7.3, 0.25], [4.25, 4.24, 0.01], [3.06, 1.55, 5.88], [1.84, 7.53, 4.9], [7.76, 7.8, 3.09], [6.74, 7.63, 9.35], [10.04, 7.47, 4.21], [7.18, 5.15, 2.92], [4.25, 6.96, 5.65], [2.04, 8.34, 7.24], [2.8, 8.59, 0.86], [5.4, 6.72, 3.22], [4.02, 6.29, 8.08], [5.46, 2.59, 6.24], [8.4, 7.56, 7.49], [8.82, 5.76, 9.36], [9.73, 5.59, 6.41], [8.12, 9.49, 0.86], [8.2, 7.07, 0.73], [5.02, 4.32, 2.38], [3.36, 9.44, 5.07], [5.01, 0.69, 4.38], [1.74, 3.22, 4.37], [6.75, 4.22, 9.25], [7.52, 4.27, 5.35], [1.09, 3.34, 6.74], [0.24, 2.26, 0.83], [0.16, 7.05, 8.49], [3.57, 6.19, 1.42], [3.18, 2.21, 8.11], [2.21, 0.55, 1.38], [8.47, 9.09, 5.47], [2.31, 6.73, 9.73], [0.5, 9.81, 5.22], [5.7, 5.29, 6.82], [8.79, 2.99, 10.2]], "P": [[7.44, 1.0, 10.32], [7.76, 2.27, 6.08], [8.18, 4.81, 0.79], [4.61, 7.2, 10.26], [0.43, 3.9, 2.5], [7.72, 5.37, 7.42], [9.91, 8.03, 2.05], [3.16, 10.27, 7.2], [0.7, 1.45, 5.41], [4.32, 10.56, 0.64], [1.16, 0.79, 9.96], [3.37, 7.76, 3.26], [8.98, 5.47, 4.25], [10.59, 7.7, 6.31], [9.16, 8.46, 9.53], [5.45, 4.83, 4.66], [0.22, 4.83, 8.37], [4.69, 3.91, 8.3]]}}, "density": {"method": "The volume that VASP's r²SCAN gave after the learned potential's quench.", "known_error": "Against 31 measured amorphous metals it was 3% high on average, and its root-mean-square error in a change was 9%.", "g_per_cm3": 7.16}}